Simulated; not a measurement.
{"formula": "Zn5Te4Se", "space_group": "P3m1", "property": "dielectric response", "method": {"name": "r²SCAN perturbation theory for the field, and r²SCAN+rVV10 finite displacements for the vibrations, at 0 K", "program": "dft", "known_error": "In our tests against measurements, in r²SCAN, electronic permittivities of main-group and closed-shell compounds were typically 4% too high (65 crystals), and static ones under 20 were 4% off (85, mostly measured at room temperature)."}, "notes": ["In our tests on crystals that have gaps under 1.5 eV and no Pb or Bi, the electronic permittivity was up to 40% off.", "The indices and the reflectance, at normal incidence, hold well below the gap and above the vibrations, and the polarisability is by Clausius and Mossotti's relation. A single permittivity is a mean over directions, and the single index and the reflectance follow from the mean electronic permittivity. The principal indices are listed lowest first, and the birefringence is their spread.", "Tensors have x along a and y in the plane of a and b, and a Born tensor is that of the atom at its site's listed position, with a row for each direction of the field. An element's sites are numbered in the structure's order.", "The listed frequencies are harmonic, at Γ and transverse, with each degenerate set given once. Stability away from Γ wasn't calculated.", "The static permittivity is for a cell that keeps its shape, so it leaves out any part from a piezoelectric strain.", "The values leave out spin–orbit coupling.", "The remaining notes are on the crystal's structure and ground state.", "Without spin–orbit coupling, a narrow gap in r²SCAN+rVV10 of a compound of Sb, Te, Hg or Tl can be too wide as well as too narrow.", "With spin–orbit coupling a gap in r²SCAN+rVV10 is usually too narrow, so it needn't be nearer the real one than the gap without."], "caution": "Some of these results are doubtful; see the notes after them.", "structure": {"cell": {"a": 4.231, "c": 34.802}, "sites": [["Zn", "1a", 0, 0, 0], ["Zn", "1a", 0, 0, 0.193], ["Zn", "1a", 0, 0, 0.3863], ["Zn", "1a", 0, 0, 0.5911], ["Zn", "1a", 0, 0, 0.7955], ["Zn", "1b", "1/3", "2/3", 0.1024], ["Zn", "1b", "1/3", "2/3", 0.2957], ["Zn", "1b", "1/3", "2/3", 0.4888], ["Zn", "1b", "1/3", "2/3", 0.6933], ["Zn", "1b", "1/3", "2/3", 0.8978], ["Te", "1a", 0, 0, 0.0756], ["Te", "1a", 0, 0, 0.2689], ["Te", "1a", 0, 0, 0.4622], ["Te", "1a", 0, 0, 0.6666], ["Te", "1a", 0, 0, 0.8711], ["Te", "1b", "1/3", "2/3", 0.5644], ["Te", "1b", "1/3", "2/3", 0.7689], ["Te", "1b", "1/3", "2/3", 0.9733], ["Se", "1b", "1/3", "2/3", 0.1728], ["Se", "1b", "1/3", "2/3", 0.3661]], "relaxed_in": "r²SCAN+rVV10", "starting_structure": "a calculated one from the Alexandria database"}, "values": {"static_permittivity": 10.0, "electronic_permittivity": 7.45, "ionic_permittivity": 2.58, "refractive_index": 2.73, "principal_refractive_indices": [2.717, 2.717, 2.753], "birefringence": 0.037, "reflectance_below_the_gap": 0.215, "electronic_polarisability_Å3_per_formula_unit": 43.9, "static_permittivity_tensor": [[9.89, 0, 0], [0, 9.89, 0], [0, 0, 10.3]], "electronic_permittivity_tensor": [[7.38, 0, 0], [0, 7.38, 0], [0, 0, 7.58]], "born_charges_e": [{"site": "Zn1", "mean": 1.9, "tensor": [[1.86, 0, 0], [0, 1.86, 0], [0, 0, 1.98]]}, {"site": "Zn2", "mean": 2.2, "tensor": [[2.14, 0, 0], [0, 2.14, 0], [0, 0, 2.33]]}, {"site": "Zn3", "mean": 2.18, "tensor": [[2.13, 0, 0], [0, 2.13, 0], [0, 0, 2.29]]}, {"site": "Zn4", "mean": 1.89, "tensor": [[1.85, 0, 0], [0, 1.85, 0], [0, 0, 1.95]]}, {"site": "Zn5", "mean": 1.89, "tensor": [[1.85, 0, 0], [0, 1.85, 0], [0, 0, 1.96]]}, {"site": "Zn6", "mean": 2.0, "tensor": [[1.93, 0, 0], [0, 1.93, 0], [0, 0, 2.13]]}, {"site": "Zn7", "mean": 1.99, "tensor": [[1.93, 0, 0], [0, 1.93, 0], [0, 0, 2.12]]}, {"site": "Zn8", "mean": 1.88, "tensor": [[1.85, 0, 0], [0, 1.85, 0], [0, 0, 1.94]]}, {"site": "Zn9", "mean": 1.89, "tensor": [[1.85, 0, 0], [0, 1.85, 0], [0, 0, 1.96]]}, {"site": "Zn10", "mean": 1.89, "tensor": [[1.85, 0, 0], [0, 1.85, 0], [0, 0, 1.96]]}, {"site": "Te1", "mean": -1.91, "tensor": [[-1.86, 0, 0], [0, -1.86, 0], [0, 0, -2.03]]}, {"site": "Te2", "mean": -1.92, "tensor": [[-1.84, 0, 0], [0, -1.84, 0], [0, 0, -2.07]]}, {"site": "Te3", "mean": -1.88, "tensor": [[-1.84, 0, 0], [0, -1.84, 0], [0, 0, -1.98]]}, {"site": "Te4", "mean": -1.89, "tensor": [[-1.85, 0, 0], [0, -1.85, 0], [0, 0, -1.96]]}, {"site": "Te5", "mean": -1.89, "tensor": [[-1.85, 0, 0], [0, -1.85, 0], [0, 0, -1.97]]}, {"site": "Te6", "mean": -1.88, "tensor": [[-1.85, 0, 0], [0, -1.85, 0], [0, 0, -1.94]]}, {"site": "Te7", "mean": -1.89, "tensor": [[-1.85, 0, 0], [0, -1.85, 0], [0, 0, -1.96]]}, {"site": "Te8", "mean": -1.89, "tensor": [[-1.85, 0, 0], [0, -1.85, 0], [0, 0, -1.96]]}, {"site": "Se1", "mean": -2.28, "tensor": [[-2.22, 0, 0], [0, -2.22, 0], [0, 0, -2.39]]}, {"site": "Se2", "mean": -2.28, "tensor": [[-2.22, 0, 0], [0, -2.22, 0], [0, 0, -2.38]]}], "infrared_active_frequencies_cm-1": [18, 18, 31, 31, 38, 39, 40, 41, 42, 44, 46, 78, 81, 110, 115, 136, 136, 147, 166, 166, 180, 182, 183, 184, 184, 185, 186, 186, 187, 188, 189, 195, 197, 201, 206, 209, 226, 231], "permittivity_that_each_adds": [0.0, 0.0, 0.0, 0.0, 0.0, 0.0, 0.0, 0.0, 0.0, 0.0, 0.0, 0.0, 0.0, 0.0, 0.0, 0.01, 0.0, 0.0, 0.02, 0.42, 0.5, 0.01, 0.0, 0.0, 0.19, 0.0, 0.15, 0.11, 0.0, 0.9, 0.02, 0.06, 0.09, 0.0, 0.01, 0.0, 0.06, 0.0], "other_optical_frequencies_cm-1": [], "highest_polar_longitudinal_frequency_cm-1": 232}, "ground_state": {"method": "r²SCAN+rVV10", "program": "dft", "energy_above_hull_meV_per_atom": 23, "magnetic_order": "none"}, "notes_on_the_results": {"notes": ["The least direct gap is only 1.03 eV in r²SCAN+rVV10, whose gaps are usually too narrow, so the electronic permittivity and the figures that grow with it may be too large. In our tests r²SCAN's ε∞ was 7% above measurement in GaAs, but 29% in Cu₂O, whose band edge has d states.", "Of the 2.58 that the ions add to the mean permittivity, 0.90 comes from the vibration at 188 cm⁻¹ (kinetic energy 66% Zn and 34% Te), 0.50 from that at 180 cm⁻¹ (69% Zn and 31% Te) and 0.42 from that at 166 cm⁻¹ (50% Se and 49% Zn). The polar vibrations' mean frequency, weighted by what each adds and taken over inverse squares, is 183 cm⁻¹. That leaves out those under 166 cm⁻¹, which together add only 0.04.", "The lowest optical vibration's kinetic energy is 60% Te and 35% Zn, and the highest one's 53% Zn and 45% Se.", "The lowest frequency is too near zero to tell whether the crystal would distort, since for such a vibration a real one under 20 cm⁻¹ can't be told from an imaginary one.", "The remaining notes are on the crystal's structure and ground state.", "The ground state's band edges weren't searched for again with spin–orbit coupling, so its gap with that may be too wide."]}, "run_times": {"this_property": ["r²SCAN+rVV10 finite-difference Γ-point phonons with their ground state (20 atoms, 64 k-points): 6.3 min on 16 vCPUs (AMD EPYC).", "r²SCAN DFPT permittivity and Born charges with their ground state (20 atoms, 64 k-points, 242-point k-mesh for the density and further k-points of its own for the field's response): 10 s on one H100 GPU.", "Together these used 1.7 vCPU-hours and 10 s of an H100."]}}